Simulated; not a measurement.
{"formula": "DyVO4", "space_group": "I4_1/amd", "property": "the elastic constants, and the bulk, shear and Young's moduli", "method": {"name": "small strains, starting from the crystal as relaxed in optB88-vdW", "program": "VASP 6.6.1", "run_in": "optB88-vdW", "as_run": ["VASP strained the relaxed crystal, in optB88-vdW."], "in_general": "The cell is strained slightly along each independent direction, its atoms are relaxed, and the elastic constants are read from the stresses, in the ground state's own method and magnetic order. The moduli are Hill's means for a dense polycrystal at 0 K. They say how a perfect crystal gives at first, and nothing of when it yields or breaks. Our DFT code, VASP or ABINIT gives the forces and stresses, and our own scripts fit the constants to them. Outside our DFT code they also relax the atoms, and they correct VASP's stress for its cutoff.", "caveats": ["Our PAW files hold the 4f electrons of Dy in the core, as those of a trivalent ion, so its 4f moments and levels are left out unless a method treats that shell by name."]}, "notes": ["VASP strained the relaxed crystal, in optB88-vdW."], "caution": "Some of these results are doubtful; see the notes after them.", "values": {"bulk_modulus_in_GPa": 139, "shear_modulus_in_GPa": 52, "Young's_modulus_in_GPa": 138}, "structure": {"origin_choice": 2, "cell": {"a": 7.153, "c": 6.304}, "sites": [["Dy", "4a", 0, 0.75, 0.125], ["V", "4b", 0, 0.25, 0.375], ["O", "16h", 0, 0.0653, 0.2007]], "relaxed_in": "optB88-vdW", "starting_structure": "a measured one from the Crystallography Open Database"}, "notes_on_the_results": {"notes": ["Elastic constants in GPa (atoms relaxed under strains of about 1%, x along a and y in the plane of a and b): C₁₁ = 256, C₁₂ = 49.6, C₁₃ = 85.9, C₃₃ = 310, C₄₄ = 46.5, C₆₆ = 17.2.", "A polycrystal, by Hill's mean: bulk modulus 139 GPa, shear modulus 51.6 GPa, Young's modulus 138 GPa, Poisson's ratio 0.33. The crystal is so anisotropic that the mean is only a rough guide, since Reuss's and Voigt's bounds put the shear modulus between 41.1 and 62.0 GPa."]}, "run_times": {"this_calculation": ["The learned potential PET-OMat, finite-difference Hessian to precondition DFT's relaxation, 4 runs (12 atoms): 7 to 9 s each on 4 vCPUs (AMD EPYC), summing to 33 s.", "VASP, optB88-vdW relaxation in a fixed cell for the elastic constants, 4 runs (12 atoms, 5×5×5 k-mesh, 3 steps): 3.0 to 18 min each on 16 vCPUs (AMD EPYC), summing to 29 min.", "Together these used 7.8 vCPU-hours."]}}